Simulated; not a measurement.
{"formula": "Ni5Cu", "space_group": "P-6m2", "property": "Bader charges", "method": {"name": "r²SCAN, with Bader's analysis of the density", "program": "our DFT code", "known_error": "In our tests on over 100 crystals, our DFT code's and VASP's mean charges of an element differed by 0.01 e in the median, and by about 0.3 e at most, in perchlorates, where our DFT code's match a calculation with all the electrons."}, "notes": ["A Bader charge is not an oxidation state: in a salt it's usually smaller, and in an alloy it also counts how the atoms share the space.", "Our own script averages the atoms' charges, and gives any maximum of the density on a bond between two like atoms of a non-metal or metalloid to those atoms.", "Electrons between the atoms, as in an electride, count as an atom's unless the density has a maximum there.", "The remaining notes are on the crystal's structure and ground state.", "r²SCAN can give a metal moments that are too large, or that the real one lacks, and can choose the wrong order."], "caution": "The crystal's structure or ground state is in some doubt; see the notes after the results.", "values": {"mean_charges_e": {"Ni": -0.01, "Cu": 0.03}, "mean_basin_volumes_Å3": {"Ni": 10.7, "Cu": 10.8}}, "structure": {"cell": {"a": 2.464, "c": 12.216}, "sites": [["Ni", "1a", 0, 0, 0], ["Ni", "2g", 0, 0, 0.3291], ["Ni", "2h", "1/3", "2/3", 0.1658], ["Cu", "1d", "1/3", "2/3", 0.5]], "relaxed_in": "r²SCAN", "starting_structure": "a calculated one from the Alexandria database"}, "ground_state": {"method": "r²SCAN", "program": "our DFT code", "energy_above_hull_meV_per_atom": 49, "magnetic_order": "antiferromagnetic", "kind_of_order_is_decided_in_this_method": false}, "notes_on_the_results": {"notes": ["The remaining notes are on the crystal's structure and ground state.", "Another structure of this formula, one from Alexandria in space group P4/mmm, lies 25 meV per atom below the crystal.", "The magnetic order is undecided, since the lowest states are too close to rank with confidence."]}, "run_times": {"this_property": ["Our DFT code, r²SCAN single point with Bader charges (12 atoms, 800 k-points, spin-polarised): 45 s on 16 vCPUs (Intel Xeon)."]}}